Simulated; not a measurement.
{"formula": "Nd(NH2SO3)3·2H2O", "space_group": "P-1", "property": "Bader charges", "method": {"name": "r²SCAN+rVV10, with Bader's analysis of the density", "program": "our DFT code", "known_error": "In our tests on ten compounds of lanthanides with 4f in the core, our DFT code's charge on the lanthanide was 0.03 to 0.08 e higher than VASP's, and no other element's differed by more."}, "notes": ["Sites are numbered by element in the order of the structure's list, and are given only where an element's atoms differ by 0.05 e or more.", "A Bader charge is not an oxidation state: in a salt it's usually smaller, and in an alloy it also counts how the atoms share the space.", "Our own script averages the atoms' charges, and gives any maximum of the density on a bond between two like atoms of a non-metal or metalloid to those atoms.", "The remaining notes are on the crystal's structure and ground state.", "Nd is calculated as trivalent, with its 4f electrons held in the core, so their moment and levels are left out. Its PAW file is pslibrary's, regenerated with an added f projector that was set by agreement with VASP.", "The gap in r²SCAN+rVV10 is usually too narrow, but the 4f levels that are left out, above all Pr's and Tb's, can really lie inside a wide gap, and make the real one narrower still."], "values": {"mean_charges_e": {"Nd": 2.42, "N": -1.38, "H": 0.54, "S": 3.91, "O": -1.4}, "charges_of_unlike_sites_e": {"N1": -1.4, "N2": -1.39, "N3": -1.34, "H1": 0.48, "H2": 0.48, "H3": 0.47, "H4": 0.63, "H5": 0.63, "H6": 0.48, "H7": 0.63, "H8": 0.45, "H9": 0.46, "H10": 0.64, "O1": -1.42, "O2": -1.43, "O3": -1.41, "O4": -1.43, "O5": -1.43, "O6": -1.41, "O7": -1.28, "O8": -1.43, "O9": -1.28, "O10": -1.42, "O11": -1.43}, "mean_basin_volumes_Å3": {"Nd": 15.7, "N": 15.0, "H": 2.6, "S": 3.9, "O": 16.4}}, "structure": {"cell": {"a": 7.772, "b": 8.958, "c": 9.172, "alpha": 118, "beta": 94.42, "gamma": 92.16}, "sites": [["Nd", "2i", 0.2227, 0.3763, 0.2147], ["N", "2i", 0.2183, 0.9113, 0.2529], ["N", "2i", 0.2344, 0.3275, 0.6945], ["N", "2i", 0.3211, 0.8669, 0.736], ["H", "2i", 0.1232, 0.9742, 0.3239], ["H", "2i", 0.1341, 0.2396, 0.6236], ["H", "2i", 0.193, 0.4462, 0.7517], ["H", "2i", 0.2823, 0.019, 0.1362], ["H", "2i", 0.3054, 0.0197, 0.964], ["H", "2i", 0.3185, 0.8987, 0.3245], ["H", "2i", 0.3309, 0.3226, 0.8777], ["H", "2i", 0.3871, 0.7847, 0.7624], ["H", "2i", 0.3946, 0.9032, 0.6686], ["H", "2i", 0.5098, 0.3454, 0.9878], ["S", "2i", 0.1364, 0.768, 0.6215], ["S", "2i", 0.1379, 0.7236, 0.1049], ["S", "2i", 0.3944, 0.3223, 0.5847], ["O", "2i", 0.0299, 0.2431, 0.9519], ["O", "2i", 0.0356, 0.7433, 0.738], ["O", "2i", 0.0665, 0.8824, 0.5654], ["O", "2i", 0.1177, 0.6075, 0.1757], ["O", "2i", 0.1709, 0.6039, 0.4859], ["O", "2i", 0.2608, 0.6694, 0.9817], ["O", "2i", 0.3119, 0.0906, 0.0849], ["O", "2i", 0.3226, 0.2866, 0.4183], ["O", "2i", 0.3842, 0.3407, 0.9864], ["O", "2i", 0.4975, 0.1881, 0.5778], ["O", "2i", 0.4833, 0.4931, 0.6796]], "relaxed_in": "r²SCAN+rVV10", "starting_structure": "a calculated one from the Materials Project"}, "ground_state": {"method": "r²SCAN+rVV10", "program": "our DFT code", "energy_above_hull_meV_per_atom": 87, "magnetic_order_without_4f_moments": "none"}, "run_times": {"this_property": ["Our DFT code, r²SCAN+rVV10 single point with Bader charges (56 atoms, 80 k-points): 54 s on 16 vCPUs (AMD EPYC)."]}}